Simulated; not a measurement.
{"material": "amorphous SiO₂/largely crystalline HfO₂ with an oxide layer of 50% Ge and 50% Ho", "family": "dipole layers between amorphous silica and largely crystalline hafnia", "design": {"dopant": "Ho", "codopant": "Ge", "share": 50}, "added_cations_1e14_per_cm2": {"Ge": 3.63, "Ho": 3.63}, "method": "Learned potentials made this structure. NEP89 quenched the two films, and PET-MAD relaxed them, and then, with every mass set to 25 u, melted the middle of the stack at 5000 K, held it at 3200 K for 4.5 ps, cooled it to 1400 K in 9 ps and then to 100 K, and relaxed it. r²SCAN in our DFT code at 500 eV (PAW, Γ point, dipole correction) then relaxed it for up to 12 steps, towards 0.12 eV/Å. Atoms tagged 0 stayed where the potentials put them, and those tagged 2 moved as one body. The undoped stacks' and crystalline oxides' values were calculated beforehand in our DFT code, with the same PAW files. A threshold shift is the vacuum step of a blank, which is the same stack with a layer of HfO₂, less this stack's. The learned potential is poor for open 4f shells, so it melted Y in place of Ho, and only the DFT relaxation tells the two apart. There Ho is trivalent, with its 4f electrons held in the core, so their levels are left out of the gap.", "check_against_measurements": "This method missed its check: for six elements, differences between mean shifts were 0.32 V off, where 0.25 was allowed and predicting no change gives 0.44. That supports a large change's direction, and not its size. The other quantities are unchecked. No measured shift was compared for Ge. No measured shift was compared for Ho.", "limits": "There is no silicon channel, gate metal or fixed charge, and the layer was put at the interface by hand. The potentials have no explicit long-range electrostatics. PET-MAD's energies favour large dipoles more than r²SCAN's do, so it probably exaggerates differences between layers. The slab's free faces can set its gap. The melt's height is fixed by an assumed volume for each oxide, which the added thickness mostly repeats.", "note": "This is one small glass. Its step scatters from glass to glass by 0.6 to 1.2 V, depending on the layer, so only the mean of many is a prediction. A state's shares are as our DFT code divides it among the atoms, and another division would give other shares.", "caution": "Some of these results are doubtful; see the notes after them.", "zero_of_the_shifts": "The blank only adds HfO₂ to HfO₂, which should shift nothing, yet its vacuum step lies 0.26 ± 0.05 V from that of the stack with no layer, for an unknown cause. So the zero of these shifts is unsure by about that much, and those from the blank were mostly more negative than the measured ones. This layer's mean shift is negative from the blank and positive from the stack with no layer, so the calculation doesn't show which way it moves a threshold.", "threshold_shift_of_all_cells_V": {"mean": -0.225, "standard_error": 0.069, "cells": 126, "mean_from_the_stack_with_no_layer": 0.033}, "r2SCAN": {"vacuum_step_hafnia_less_silica_eV": -1.279, "slab_gap_eV": 4.117, "highest_filled_state_shares": {"O": 0.95, "Si": 0.0, "Hf": 0.03, "Ge": 0.0, "Ho": 0.01}, "lowest_empty_state_shares": {"O": 0.46, "Si": 0.01, "Hf": 0.49, "Ge": 0.03, "Ho": 0.01}, "threshold_shift_V": 0.732, "largest_force_left_eV_per_angstrom": 0.055, "dopants": {"Ge": {"effective_coordination_number": 3.91, "oxygen_bond_angstrom": 1.749, "share_of_its_oxygens_on_Si": 0.53, "share_of_its_oxygens_on_Hf": 0.53}, "Ho": {"effective_coordination_number": 5.35, "oxygen_bond_angstrom": 2.264, "share_of_its_oxygens_on_Si": 0.3, "share_of_its_oxygens_on_Hf": 0.85}}, "Si_O_Si_bridges": 38, "oxygens_on_one_Si": 21, "O_O_bonds": 0}, "structure_from_the_learned_potentials": {"cell_angstrom": [10.5, 10.5, 29.0], "elements": "O O Si Si O O O O O Si O O O Si Si Si O O Si O Si O O Si O Si O Si O O O O O O O Si Si O Si O Si Si Si O O O Si Si O Si O O O O Si O O Si O O O O O O Si O O O O O Si O Hf O O O O Hf Hf Hf O O O O O Hf O Hf O Hf O O O O Hf Hf O O Hf O O O Hf Hf Hf O O O O Hf O O Hf O O Hf Hf O O O O O O O O Hf O Hf O O O O Hf O O O Hf Hf O Hf O O Hf O O Ge O Ho Ho O O Ho O O Ge O Ge O O O O Ge Ho O O O", "tags": "0101110001010011111010110011101101100000001000010100000110111011010100112212122211112121211122221212111212221122211211221221111211121221222112121111111111111111111111", "positions_angstrom": [[4.548, 9.423, 6.211], [9.734, 3.285, 9.354], [1.286, 8.733, 8.82], [0.62, 2.536, 9.793], [3.714, 2.267, 10.878], [5.051, 4.008, 9.464], [8.358, 1.677, 8.381], [8.595, 7.397, 7.674], [8.01, 4.345, 7.486], [4.659, 5.505, 9.947], [7.079, 8.586, 5.721], [0.763, 1.44, 11.009], [4.397, 6.359, 8.598], [4.321, 5.8, 7.101], [0.255, 10.34, 16.374], [4.163, 2.408, 12.462], [8.558, 8.076, 10.158], [3.417, 5.609, 11.049], [3.394, 7.293, 17.725], [0.946, 1.65, 8.363], [9.373, 7.116, 9.115], [2.76, 8.645, 8.132], [5.922, 1.452, 9.604], [6.464, 9.628, 16.758], [8.089, 6.135, 5.495], [7.242, 4.876, 6.142], [8.663, 8.314, 12.886], [4.617, 2.441, 9.554], [5.584, 1.58, 12.451], [6.336, 0.711, 5.239], [0.979, 0.941, 17.616], [0.523, 6.349, 11.958], [6.229, 2.314, 7.278], [1.734, 7.184, 14.822], [8.606, 3.656, 14.724], [0.662, 1.818, 6.752], [0.393, 9.435, 6.145], [3.767, 2.085, 8.213], [6.037, 2.273, 5.681], [2.039, 2.406, 6.176], [8.977, 3.139, 7.95], [6.831, 1.205, 8.279], [0.552, 10.336, 11.322], [0.237, 0.528, 5.846], [6.647, 10.227, 7.658], [4.456, 2.57, 5.54], [3.451, 2.866, 6.795], [8.331, 9.066, 11.395], [1.895, 8.942, 5.703], [0.0, 5.091, 11.003], [9.952, 2.892, 6.667], [6.951, 3.549, 5.169], [3.434, 4.455, 7.078], [9.718, 8.455, 5.552], [8.378, 7.651, 6.087], [3.028, 1.937, 13.462], [1.152, 3.994, 10.467], [3.227, 8.516, 6.558], [9.424, 10.238, 11.228], [4.219, 7.109, 16.251], [0.953, 9.482, 12.66], [3.613, 6.975, 6.231], [4.622, 3.967, 12.77], [5.737, 5.91, 11.16], [6.135, 9.835, 6.16], [6.84, 9.657, 11.517], [0.512, 7.299, 8.996], [2.721, 8.727, 17.495], [0.296, 9.447, 7.758], [5.799, 5.492, 6.535], [4.545, 5.495, 12.259], [1.377, 9.56, 10.168], [1.51, 0.151, 22.301], [5.345, 8.905, 21.822], [9.203, 0.515, 19.447], [0.141, 0.154, 23.774], [10.476, 7.299, 19.769], [9.347, 1.9, 23.401], [1.509, 7.151, 22.3], [9.347, 8.899, 23.404], [0.819, 4.137, 14.503], [6.672, 3.394, 20.148], [6.488, 0.343, 20.157], [4.327, 7.229, 19.04], [5.39, 7.154, 23.78], [1.128, 5.446, 16.124], [8.202, 0.15, 23.83], [2.725, 4.111, 18.685], [2.622, 1.901, 22.018], [5.78, 5.257, 19.583], [10.048, 5.564, 17.266], [1.22, 0.012, 20.152], [0.142, 7.153, 23.775], [8.201, 3.651, 23.828], [4.094, 8.899, 23.405], [6.758, 7.151, 22.306], [2.308, 6.071, 17.799], [0.094, 5.406, 21.817], [7.952, 1.859, 15.453], [7.87, 1.901, 22.018], [9.31, 3.018, 19.162], [7.459, 0.43, 16.93], [4.64, 1.843, 19.928], [1.509, 3.651, 22.3], [5.53, 8.881, 19.706], [8.201, 7.15, 23.831], [5.39, 0.152, 23.779], [7.87, 5.402, 22.017], [1.798, 10.335, 15.657], [3.019, 0.314, 17.664], [7.872, 8.9, 22.018], [5.39, 3.652, 23.78], [4.094, 5.4, 23.406], [9.58, 4.235, 12.098], [1.19, 3.815, 20.035], [4.094, 1.899, 23.407], [7.651, 1.844, 18.906], [6.499, 7.144, 20.294], [0.095, 8.905, 21.818], [5.344, 5.405, 21.823], [4.064, 10.329, 19.364], [0.141, 3.652, 23.773], [2.949, 3.652, 23.828], [7.129, 8.606, 15.574], [7.543, 5.448, 18.596], [0.442, 1.85, 19.466], [4.086, 3.815, 20.173], [6.759, 0.15, 22.307], [4.699, 4.646, 17.933], [6.044, 4.979, 15.571], [1.51, 3.688, 17.098], [2.95, 0.15, 23.829], [0.356, 7.673, 13.477], [0.094, 1.906, 21.816], [2.623, 8.901, 22.014], [5.574, 1.971, 18.206], [9.346, 5.4, 23.402], [6.758, 3.651, 22.306], [5.343, 1.906, 21.822], [5.182, 3.086, 16.497], [7.599, 0.212, 13.934], [2.948, 7.15, 23.828], [10.289, 9.231, 19.516], [2.622, 5.401, 22.016], [4.882, 9.926, 16.466], [9.766, 4.545, 13.783], [2.759, 1.996, 18.992], [9.654, 5.319, 19.541], [8.029, 5.186, 16.501], [6.063, 2.138, 15.05], [9.435, 5.689, 9.887], [3.426, 8.91, 14.997], [7.558, 3.042, 17.083], [6.642, 8.785, 18.109], [8.349, 9.175, 14.464], [3.406, 4.407, 15.513], [6.054, 10.491, 12.868], [4.429, 6.439, 13.589], [9.987, 9.065, 15.012], [9.656, 6.166, 14.515], [10.312, 9.261, 17.52], [4.515, 5.686, 15.202], [1.835, 2.261, 15.218], [9.929, 1.075, 15.629], [4.841, 9.515, 13.54], [3.578, 1.846, 16.463]]}, "structure_after_r2SCAN": {"cell_angstrom": [10.5, 10.5, 29.0], "elements": "O O Si Si O O O O O Si O O O Si Si Si O O Si O Si O O Si O Si O Si O O O O O O O Si Si O Si O Si Si Si O O O Si Si O Si O O O O Si O O Si O O O O O O Si O O O O O Si O Hf O O O O Hf Hf Hf O O O O O Hf O Hf O Hf O O O O Hf Hf O O Hf O O O Hf Hf Hf O O O O Hf O O Hf O O Hf Hf O O O O O O O O Hf O Hf O O O O Hf O O O Hf Hf O Hf O O Hf O O Ge O Ho Ho O O Ho O O Ge O Ge O O O O Ge Ho O O O", "tags": "0101110001010011111010110011101101100000001000010100000110111011010100112212122211112121211122221212111212221122211211221221111211121221222112121111111111111111111111", "positions_angstrom": [[4.548, 9.423, 6.211], [9.73, 3.263, 9.36], [1.286, 8.733, 8.82], [0.635, 2.535, 9.768], [3.742, 2.319, 10.858], [5.108, 4.004, 9.4], [8.358, 1.677, 8.381], [8.595, 7.397, 7.674], [8.01, 4.345, 7.486], [4.708, 5.485, 9.916], [7.079, 8.586, 5.721], [0.788, 1.462, 10.998], [4.397, 6.359, 8.598], [4.321, 5.8, 7.101], [0.354, 10.299, 16.182], [4.253, 2.417, 12.422], [8.588, 8.059, 10.115], [3.49, 5.553, 11.037], [3.465, 7.269, 17.58], [0.946, 1.65, 8.363], [9.384, 7.1, 9.084], [2.76, 8.645, 8.132], [5.922, 1.442, 9.594], [6.536, 9.595, 16.578], [8.089, 6.135, 5.495], [7.242, 4.876, 6.142], [8.717, 8.268, 12.783], [4.641, 2.452, 9.532], [5.659, 1.575, 12.341], [6.336, 0.711, 5.239], [1.075, 0.927, 17.388], [0.57, 6.337, 11.829], [6.229, 2.314, 7.278], [1.835, 7.154, 14.676], [8.69, 3.632, 14.579], [0.662, 1.818, 6.752], [0.393, 9.435, 6.145], [3.767, 2.085, 8.213], [6.037, 2.273, 5.681], [2.039, 2.406, 6.176], [8.977, 3.139, 7.95], [6.831, 1.205, 8.279], [0.589, 10.354, 11.295], [0.237, 0.528, 5.846], [6.647, 10.227, 7.658], [4.456, 2.57, 5.54], [3.451, 2.866, 6.795], [8.374, 9.061, 11.329], [1.895, 8.942, 5.703], [0.043, 5.08, 10.888], [9.952, 2.892, 6.667], [6.951, 3.549, 5.169], [3.434, 4.455, 7.078], [9.718, 8.455, 5.552], [8.378, 7.651, 6.087], [3.126, 1.935, 13.416], [1.212, 4.007, 10.34], [3.227, 8.516, 6.558], [9.467, 10.232, 11.177], [4.321, 7.105, 16.134], [1.011, 9.478, 12.607], [3.613, 6.975, 6.231], [4.755, 3.959, 12.741], [5.812, 5.899, 11.093], [6.135, 9.835, 6.16], [6.884, 9.643, 11.422], [0.512, 7.299, 8.996], [2.785, 8.694, 17.341], [0.296, 9.447, 7.758], [5.799, 5.492, 6.535], [4.65, 5.477, 12.213], [1.413, 9.589, 10.138], [1.618, 0.118, 22.085], [5.453, 8.873, 21.606], [9.3, 0.48, 19.248], [0.249, 0.122, 23.558], [10.598, 7.256, 19.571], [9.455, 1.868, 23.185], [1.617, 7.118, 22.084], [9.455, 8.867, 23.188], [0.914, 4.073, 14.348], [6.781, 3.36, 19.947], [6.594, 0.311, 19.949], [4.404, 7.204, 18.887], [5.498, 7.121, 23.564], [1.224, 5.405, 15.948], [8.31, 0.118, 23.613], [2.829, 4.071, 18.485], [2.73, 1.868, 21.801], [5.897, 5.23, 19.384], [10.161, 5.503, 17.118], [1.328, -0.028, 19.924], [0.25, 7.121, 23.558], [8.309, 3.619, 23.612], [4.202, 8.867, 23.189], [6.866, 7.119, 22.09], [2.399, 6.034, 17.633], [0.202, 5.374, 21.6], [8.052, 1.825, 15.282], [7.978, 1.869, 21.801], [9.42, 2.988, 18.95], [7.545, 0.385, 16.739], [4.732, 1.807, 19.73], [1.617, 3.619, 22.084], [5.629, 8.851, 19.506], [8.309, 7.118, 23.614], [5.498, 0.12, 23.562], [7.978, 5.37, 21.8], [1.899, 10.281, 15.473], [3.118, 0.273, 17.494], [7.98, 8.868, 21.802], [5.498, 3.62, 23.564], [4.202, 5.368, 23.19], [9.646, 4.204, 11.975], [1.29, 3.791, 19.83], [4.202, 1.867, 23.19], [7.761, 1.816, 18.727], [6.614, 7.117, 20.081], [0.203, 8.873, 21.601], [5.452, 5.373, 21.606], [4.163, 10.294, 19.184], [0.249, 3.62, 23.556], [3.057, 3.619, 23.612], [7.163, 8.58, 15.383], [7.672, 5.39, 18.426], [0.544, 1.823, 19.251], [4.187, 3.777, 19.972], [6.867, 0.118, 22.09], [4.81, 4.627, 17.751], [6.158, 4.955, 15.437], [1.589, 3.64, 16.926], [3.058, 0.118, 23.612], [0.435, 7.643, 13.368], [0.202, 1.873, 21.599], [2.731, 8.869, 21.798], [5.672, 1.938, 18.015], [9.454, 5.368, 23.186], [6.866, 3.619, 22.09], [5.451, 1.874, 21.606], [5.268, 3.046, 16.317], [7.692, 0.194, 13.79], [3.056, 7.118, 23.611], [10.39, 9.189, 19.326], [2.73, 5.369, 21.799], [4.95, 9.897, 16.323], [9.864, 4.507, 13.65], [2.846, 1.957, 18.808], [9.783, 5.274, 19.343], [8.152, 5.111, 16.352], [6.163, 2.102, 14.886], [9.44, 5.655, 9.801], [3.51, 8.859, 14.862], [7.677, 2.998, 16.912], [6.737, 8.738, 17.914], [8.42, 9.152, 14.33], [3.484, 4.421, 15.388], [6.109, 10.487, 12.766], [4.543, 6.452, 13.515], [10.054, 9.021, 14.886], [9.78, 6.121, 14.403], [10.422, 9.234, 17.342], [4.628, 5.677, 15.112], [1.88, 2.203, 15.12], [10.029, 1.033, 15.422], [4.896, 9.512, 13.428], [3.655, 1.835, 16.31]]}, "notes_on_the_results": {"known_limit": "Where our DFT code holds a lanthanide's 4f shell in the core, it uses pslibrary's PAW files with an added f projector. That projector was set by agreement with VASP, so a repeat in VASP isn't wholly independent. "}, "run_times": ["melt and quench of 2 cells with the learned potential PET-MAD, 64 runs (166 atoms): 2,345 to 5,804 s each on 4 vCPUs (AMD EPYC, Intel Xeon).", "r²SCAN relaxation in our DFT code, 127 runs (166 atoms): 104 to 1,293 s each on 16 vCPUs (AMD EPYC, Intel Xeon).", "HSE06 single point in our DFT code, 4 runs (166 atoms): 643 to 992 s each on 16 vCPUs (AMD EPYC)."]}